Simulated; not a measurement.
{"formula": "Y2Rh5Ga4", "space_group": "Fmmm", "property": "orbital make-up of the electronic states", "method": {"name": "r²SCAN, with Löwdin's projections of the states", "program": "our DFT code", "known_error": "In our tests on 61 crystals, our DFT code and VASP agreed within 0.05 eV on a centre and 1 point on a share nine times in ten, but another choice of orbitals often changes a share by 10 to 60% of itself, and typically moves a centre by 0.1 eV, or by 0.3 for an early metal's d and 0.7 for a metal's p."}, "notes": ["Our DFT code projects the states on free atoms' orbitals, made orthogonal by Löwdin's method, and our own script averages over energy, so counts and shares are approximate.", "A shell's centre is the mean energy of the middle 80% of its filled states, over all its element's atoms, and its marks are the means around their 10% and 90% points. Its count includes its share of the bonds, so a formally empty shell has one too.", "Energies are from the Fermi level, and states are counted down to −12 eV, or −17 for Y 4d, Ga 4s and Ga 4p. A shell may have gaps between its marks, so its centre is a mean and needn't be a level. Weight in a distant band can pull a mark far out, and the centre too.", "Densities of states are of both spins, and are converged to about 5%, except beside narrow peaks and in dips. Those at the Fermi level are averaged over about 0.1 eV, so beside a steep edge they take in its tail.", "The rest of the states lies in shells that aren't named, such as most elements' outer s, or in no orbital, as between the atoms. Most metals' empty p shells aren't projected on, so their neighbours' counts and shares take in part of that weight.", "The d shell of Y is wide enough to take in part of the neighbours' states, so its weight in the filled states and at the Fermi level can be too high."], "values": {"filled_shells": {"Y 4d": {"electrons_per_atom": 1.7, "centre_eV": -2.49, "lower_mark_eV": -6.3, "upper_mark_eV": -0.5}, "Rh 4d": {"electrons_per_atom": 8.4, "centre_eV": -2.41, "lower_mark_eV": -4.4, "upper_mark_eV": -0.9}, "Ga 4s": {"electrons_per_atom": 1.1, "centre_eV": -6.91, "lower_mark_eV": -8.6, "upper_mark_eV": -2.7}, "Ga 4p": {"electrons_per_atom": 2.1, "centre_eV": -3.13, "lower_mark_eV": -5.9, "upper_mark_eV": -0.7}}, "states_at_the_fermi_level_per_eV_per_atom": 0.46, "mean_states_per_eV_per_atom_in_ranges_from_the_fermi_level": {"−1.5 to 0 eV": 0.86, "−0.3 to 0 eV": 0.49, "0 to 0.3 eV": 0.35, "0 to 1.5 eV": 0.47}, "shares_at_the_fermi_level_percent": {"Rh 4d": 43, "Ga 4p": 26, "Y 4d": 19, "Ga 4s": 4, "the rest": 9}, "states_at_the_fermi_level_per_eV_per_atom_of_its_element": {"Y 4d": 0.47, "Rh 4d": 0.43, "Ga 4s": 0.044, "Ga 4p": 0.32}}, "structure": {"cell": {"a": 5.675, "b": 9.439, "c": 14.588}, "sites": [["Y", "8i", 0, 0, 0.3772], ["Rh", "4a", 0, 0, 0], ["Rh", "8e", 0.25, 0.25, 0], ["Rh", "8f", 0.25, 0.25, 0.25], ["Ga", "16m", 0, 0.1567, 0.1308]], "relaxed_in": "r²SCAN", "starting_structure": "a calculated one from the Alexandria database"}, "ground_state": {"method": "r²SCAN", "program": "our DFT code", "energy_above_hull_meV_per_atom": 78, "magnetic_order": "none"}, "notes_on_the_results": {"notes": ["Within 1.5 eV of the Fermi level the density of states, per eV and atom and averaged over about 0.1 eV, is highest (1.38) at the lower end of that range. Within 1.5 eV of the Fermi level it is lowest (0.30) at +0.30 eV."]}, "run_times": {"this_property": ["Our DFT code, r²SCAN single point with density of states (11 atoms, 8×8×8 k-mesh, 14×14×14 k-mesh for the density of states): 39 s on 16 vCPUs (AMD EPYC)."]}}